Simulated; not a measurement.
{"film": "amorphous In–Ga oxide (In:Ga = 2:1)", "defect": "two H in an oxygen vacancy", "method": "Plane-wave PAW DFT in VASP 6.6.1, with the potentials In_d, Ga_d_GW, Zn, O and H, at 450 eV, in a periodic amorphous cell of about 72 metal atoms, made self-consistent at the one k-point (¼, ¼, ¼). Each run begins with a rough one in PBEsol, which in a charged cell gives a BRMIX warning, as it starts from neutral atoms. Every run is a single point at a structure that r²SCAN relaxed in our DFT code, in a cell that a learned potential had quenched. A defect's structure is a minimum from a search about one site. It needn't be the lowest there, nor its charge the stable one. The cell has one defect for about 100 O, and a uniform background cancels any charge. Its O are matched to the perfect film's by the least movement, which also names any vacant site, and a distance from the defect is from the nearest of that site and its H. r²SCAN and LAK are meta-GGAs, and HSE06 is a screened hybrid. A shift is a core electron's binding energy, as XPS sees it, less its element's mean in the perfect cell. An initial-state shift has no hole, and is that of the depth of r²SCAN's 1s level, for the metals too. A shift with the hole comes from the cost in total energy of taking an electron from one atom's O 1s, In 3d, Ga 2p or Zn 2p shell and out of the cell, while the valence electrons relax, without spin, and the atoms and the other core electrons are held. That cost less the 1s level's depth is set against its mean over eight O, or two atoms of that metal, drawn at random from the perfect cell, and the difference is added to the initial-state shift. A defect's cell is aligned with the perfect one on the levels of the half of the atoms that lie furthest from the defect. The atoms described are any hydroxyl's O, the nearest metal to any H on metal and, where electrons are trapped, the nearby metal or pair of metals whose spheres gain most s electrons in r²SCAN. Beside an H, those must also match the metals that hold the electrons in our DFT code. If that leaves no O or no metal, the most changed one is added, which is that within 4 Å whose 1s level the defect moves most, up or down. In, Ga and Zn count as bonded to O within 2.65, 2.35 and 2.5 Å, and to H within 2.45, 2.2 and 2.25, and H to O within 1.3.", "film's_making": "The film is modelled by 8 cubic, periodic and stoichiometric cells of 180 atoms, with no surface and no hydrogen of their own. A learned potential cooled each from a melt, at 10 K/ps from 1,900 to 700 K, at no pressure. r²SCAN relaxed the cells to zero pressure, though a cube keeps a shear stress of about 1 GPa, and aged them: it put a vacancy (neutral, and +2) or a proton at each O, or a hydride beside each metal atom, relaxed, undid that and relaxed again, and kept any form that was over 0.04 eV lower with no O–O or metal–metal bond. A wider search can still find lower ones. A sputtered or ALD film isn't made so, and its structure may differ.", "known_errors": "An initial-state shift can have the wrong sign beside a defect: in our first 450 or so defects, r²SCAN's hole added 0.4 to 1.0 eV at a hydroxyl, and took 0.3 to 1.0 eV from a metal with trapped electrons, 0.2 ± 0.1 from a hydride's metal and 0.1 ± 0.2 from an O beside a vacancy. Beside a charged defect that was alone, with no free carriers, the shifts would be roughly 0.2 eV higher for each positive charge and lower for each negative one, which can be 100% of them, and that isn't added. The few drawn atoms leave the zero of the shifts with a hole unsure by about 0.04 eV, or 8% of a shift of 0.5 eV. In five defects' cells, a cutoff of 600 eV or four k-points moved r²SCAN's shifts by at most 0.01 eV, or 2% of their mean size. Between gases, such shifts were within about 5% of those of PySCF with all electrons, though each metal had only two or three gases. No larger cell was tried, and no second code has repeated a film.", "lab_check": "Against hydroxyls' measured O 1s shifts in eight crystalline hydroxides and oxyhydroxides, r²SCAN's were 14% (0.16 eV) off on average, mostly too small, which passes our bar of 25%. LAK's and HSE06's were 12% off. In amorphous InGaZnO₄, ZnGa₂O₄ and ZnAl₂O₄, seven separations of O 1s from a metal's line, less the same in that metal's own oxide, were 92% (0.23 eV) off in r²SCAN, which misses that bar, though the sources themselves scatter by 0.1 to 0.3 eV. The shifts of metal–metal bonds in GaSe and InSe had the right sign and were 33% too small, but are too few for a test. No shift at a vacancy or a hydride was checked.", "series": "XPS shifts: pairs of H in oxygen vacancies in amorphous In–Ga oxide (In:Ga = 2:1)", "cell": {"name": "cell 4, site 80", "atoms_with_no_defect": "In48 Ga24 O108", "side_Å": 13.19, "film's_density_g/cm³": 6.44}, "charge": "0", "hydrogen_is": "two H on metals", "metals_about_the_vacant_site_in_the_perfect_film": "In2Ga", "atoms_within_4_Å_of_the_defect_or_described_below,_by_their_numbers_in_this_cell,_xyz_in_Å": "the vacant site: 0.04 -0.50 -1.90; H 179: 0.00 0.00 0.00; H 180: 0.30 -0.50 -2.57; Ga 65: 0.20 1.08 -3.02; In 33: -1.61 -0.21 -0.57; In 17: 1.71 -1.41 -1.43; O 107: 2.42 0.15 -0.25; O 101: -1.44 1.55 -2.18; O 112: 2.93 -0.47 -3.00; O 143: -2.52 -1.49 -1.91; O 83: 0.59 -3.16 -1.28; O 129: 0.32 1.17 -4.82; O 160: 1.46 2.11 -2.20; O 78: -1.81 -2.18 0.58; O 121: -0.66 3.02 0.49; O 178: -3.10 0.81 0.42; O 169: -0.03 -1.43 2.95; O 81: 1.59 -3.29 -3.92; In 14: -1.77 -3.31 -1.22; O 165: -2.46 -0.05 -4.66; O 128: 2.40 -2.40 1.00; Ga 59: -1.58 -2.13 2.34; Ga 53: 3.28 -0.59 1.20; In 7: 3.37 1.27 -1.84; In 16: 2.62 -1.89 -5.11; In 15: 0.53 0.35 3.69; In 23: -2.86 -2.02 -3.86; In 8: -2.22 2.40 1.83; O 147: 0.85 -1.27 -6.20; O 136: 1.07 2.15 2.95; In 40: -0.96 0.27 -6.19; O 132: 3.42 -2.78 -1.71; O 91: 2.49 -0.62 3.04", "about_this_form": ["This form is a minimum in r²SCAN, but not in HSE06. Relaxing it in HSE06 in our DFT code led to another structure, with a move of 0.8 Å and a formation energy about 0.1 eV lower. All values here, HSE06's included, are at r²SCAN's structure.", "The film doesn't go back once this defect is undone, so its changes include a lasting rearrangement."], "atoms": [{"line": "O 1s of atom 107", "is": "the most changed O within 4 Å", "neighbours_(and_how_many_O_each_metal_has)": "Ga at 1.84 Å (5 O), In at 2.09 Å (4 O), In at 2.17 Å (5 O)", "from_the_defect_Å": 2.44, "in_the_perfect_film": "Ga at 1.90 Å (5 O), In at 2.12 Å (5 O), In at 2.24 Å (5 O), In at 2.26 Å (6 O)", "moved_from_there_Å": 0.34, "initial-state_shift_in_r²SCAN_eV": -0.21, "of_which_the_change_from_the_perfect_film_eV": -0.78, "shift_with_the_hole_eV": {"r²SCAN": -0.19, "LAK": -0.2, "HSE06": -0.19}}, {"line": "In 3d of atom 33", "is": "the nearest metal to an H on metal", "neighbours": "O at 2.06, 2.07, 2.29 and 2.39 Å; H at 1.72 Å; nearest metal In at 3.17 Å", "from_the_defect_Å": 1.72, "in_the_perfect_film": "O at 2.11, 2.11, 2.11, 2.13, 2.23 and 2.46 Å; nearest metal In at 3.11 Å", "moved_from_there_Å": 0.1, "initial-state_shift_in_r²SCAN_eV": -0.04, "of_which_the_change_from_the_perfect_film_eV": 0.32, "shift_with_the_hole_eV": {"r²SCAN": -0.2, "LAK": -0.2, "HSE06": -0.22}}, {"line": "Ga 2p of atom 65", "is": "the nearest metal to an H on metal", "neighbours": "O at 1.81, 1.82 and 1.89 Å; H at 1.65 Å; nearest metal In at 3.30 Å", "from_the_defect_Å": 1.65, "in_the_perfect_film": "O at 1.82, 1.85, 1.91 and 1.92 Å; nearest metal In at 3.16 Å", "moved_from_there_Å": 0.22, "initial-state_shift_in_r²SCAN_eV": -0.03, "of_which_the_change_from_the_perfect_film_eV": -0.06, "shift_with_the_hole_eV": {"r²SCAN": -0.14, "LAK": -0.23, "HSE06": -0.18}}], "other_atoms_within_4_Å": {"columns": "the atom (and its neighbours), its distance from the defect in Å, its initial-state shift in r²SCAN, and the change in that from the perfect film, in eV", "rows": ["In 17 (4 O and 1 H, was 6 O) 1.95 0.34 0.27", "O 101 (In3Ga) 2.54 0.40 0.04", "O 112 (In4, was In3) 2.67 -0.24 0.03", "O 143 (In3) 2.75 -0.21 0.03", "O 83 (In3Ga) 2.79 0.12 0.15", "O 129 (In2Ga) 2.80 -0.36 -0.10", "O 160 (In2Ga, was In3Ga) 2.88 -0.25 -0.75", "O 78 (In2Ga) 2.89 -0.41 -0.26", "O 121 (In2Ga, was In3) 3.13 -0.42 -0.03", "O 178 (In3Ga) 3.23 0.21 0.04", "O 169 (In2Ga) 3.28 0.04 0.08", "O 81 (In2Ga) 3.36 -0.47 -0.02", "In 14 (6 O) 3.41 -0.38 -0.18", "O 165 (In4) 3.49 0.05 0.03", "O 128 (In2Ga, was In3Ga) 3.54 -0.29 -0.29", "Ga 59 (4 O) 3.54 -0.25 -0.17", "Ga 53 (5 O) 3.55 -0.06 0.06", "In 7 (5 O) 3.62 -0.08 -0.17", "In 16 (6 O, was 5 O) 3.71 -0.02 -0.07", "In 15 (5 O) 3.74 0.16 -0.11", "In 23 (5 O) 3.74 0.07 0.06", "In 8 (6 O) 3.74 0.21 -0.33", "O 147 (In2Ga) 3.75 -0.09 -0.03", "O 136 (In3) 3.80 -0.49 -0.18", "In 40 (6 O) 3.91 -0.20 -0.21", "O 132 (In3Ga) 3.96 -0.01 -0.01", "O 91 (In3Ga) 3.97 0.31 0.11"]}, "initial-state_shifts_in_r²SCAN_of_the_cell's_107_O": {"mean_change_from_the_perfect_film_of_the_18_within_4_Å_eV": -0.11, "greatest_eV": {"here": 0.63, "at_the_same_sites_in_the_perfect_film": 0.6}, "number_over_+0.8_eV": {"here": 0, "at_the_same_sites_in_the_perfect_film": 0}}, "mean_seconds_for_one_hole_on_16_vCPUs,_with_the_last_two_starting_from_r²SCAN's_orbitals": {"the start in PBEsol": 278, "r²SCAN": 445, "LAK": 665, "HSE06": 2915}, "run_times": ["r²SCAN ground state, with core levels and field gradients, in VASP, 2 runs (180 to 181 atoms): 612 to 1,107 s each on 16 vCPUs (AMD EPYC, Intel Xeon).", "single points with a core hole in r²SCAN, then LAK, then HSE06, in VASP, 3 runs (181 atoms): 3,478 to 4,964 s each on 16 vCPUs (AMD EPYC).", "LAK ground state, with core levels and field gradients, in VASP (181 atoms): 670 s on 16 vCPUs (AMD EPYC).", "HSE06 ground state, with core levels and field gradients, in VASP (181 atoms): 4,007 s on 16 vCPUs (AMD EPYC)."]}